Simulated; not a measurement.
{"property": "energy of a planar fault", "host": "GaP", "host_structure": "zinc-blende", "fault": "antiphase boundary on (1 1 0)", "condition": "−3% of normal strain", "series": ["The antiphase boundary on (1 1 0) in zinc-blende GaP, by normal strain"], "definition": "The energy is the excess over the perfect crystal, for each unit of the fault's area. The two elements change places across the boundary, so that as built like atoms bond, as many of each. As it relaxed, its two sides moved 0.4 Å sideways from the ideal structure's. The strain lies along the normal, with the plane's lattice held, and the crystal free to shear. Every functional's energy is at r²SCAN's constant normal stress, and counts the work done against that, which is most of the strain's effect, so their agreement on it says little.", "method": "r²SCAN, with plane waves and PAW, in a periodic cell of 60 atoms with no vacuum, and two boundaries in its 56 Å. Its structure was searched for in the unstrained neutral crystal. The learned potential PET-MAD relaxed 4 shaken starts, and 4 in cells doubled in the plane. r²SCAN relaxed the ideal structure, the potential's lowest and a shake of the best, with the atoms and the cell's third vector free. No atom was added or removed. The best was then shaken and relaxed again with the normal strain, so a quite different form that this favours would be missed. The plane waves faded out smoothly about a cutoff of 360 eV, with Gaussian smearing of 0.01 eV, and energies are taken to zero width. It was relaxed on 7×5×1 k-points, and its energy is on 12×9×1. The DFT code's search for lower electronic states ran on each final structure, and included magnetic ones. HSE06, PBEsol and LDA repeated it as single points on r²SCAN's structures, at 300, 300 and 300 eV. The structures were scaled by 0.998 for PBEsol and 0.989 for LDA, which brings the pure host to that functional's own volume. HSE06 took the coarser mesh, and its energies add r²SCAN's change from that to the finer one. TASK gave band edges alone. There is no spin–orbit coupling, and no vibration or temperature. Neighbours are listed out to 2.88 Å, or to 1.22 times the nearest one's distance if that is more.", "known_errors": "Boundaries of this sort haven't been checked against measurements. Cells half as long again moved 14 faults' energies by 1.2 mJ/m² (0.5%) on average, and at most by 9 (2.5%). A search with about three times the starts changed none of 19 boundaries drawn at random. The effect of strain or of carriers hasn't been checked against measurements.", "fault_energy_mJ_per_m2": {"r2SCAN": 590, "HSE06": 600, "PBEsol": 509, "LDA": 508}, "agreement": "The methods agree on the sign. They span 92, or 17% of their mean size.", "band_edges": {"about": "These are one-electron levels of the repeated cell, with no exciton. Each shift is from the perfect crystal's edge, aligned by the atoms' potentials midway between faults, and a narrowing over the gap means that the bands overlap. r²SCAN looked for the edges at the crystal's valleys and along lines of the plane's zone, and the other functionals took its best k-points, which are in the cell's first two reciprocal vectors. A share is a level's within 4 Å of a fault's middle, where 27% of the atoms lie. A level that the fault binds weakly or repels depends on the faults' spacing. A shift away from the gap comes from the repetition, and a lone fault has none. Against 12 measured falls of an exciton's energy at stacking faults, HSE06's narrowing had a median error of 23% (0.03 eV). It was within 15% for six of seven faults in 4H-SiC and 78% too large for the (4,1) fault, and 31 to 52% too small in GaN, ZnO and GaAs. Other boundaries' levels weren't checked. Cells half as long again moved five narrowings by 0.02 eV (14%) on average, and more than doubled 3C-SiC's, which is polar.", "HSE06": {"perfect_gap_eV": 1.982, "narrowing_eV": 0.489, "last_filled_level": {"shift_eV": 0.363, "share_near_a_fault": 0.56, "k_in_the_plane": [0.0, 0.0]}, "first_empty_level": {"shift_eV": -0.126, "share_near_a_fault": 0.5, "k_in_the_plane": [0.5, 0.0]}}, "r2SCAN": {"perfect_gap_eV": 1.575, "narrowing_eV": 0.443, "last_filled_level": {"shift_eV": 0.338, "share_near_a_fault": 0.55, "k_in_the_plane": [0.0, 0.0]}, "first_empty_level": {"shift_eV": -0.105, "share_near_a_fault": 0.51, "k_in_the_plane": [0.5, 0.0]}}, "TASK": {"perfect_gap_eV": 2.078, "narrowing_eV": 0.498, "last_filled_level": {"shift_eV": 0.421, "share_near_a_fault": 0.59, "k_in_the_plane": [0.0, 0.0]}, "first_empty_level": {"shift_eV": -0.077, "share_near_a_fault": 0.46, "k_in_the_plane": [0.431, 0.0]}}, "agreement_on_the_narrowing": "The methods agree on the sign. They span 0.055, or 12% of their mean size."}, "at_the_fault_r2SCAN": {"energy_for_each_cell_of_the_plane_meV": 773.7, "area_of_that_cell_ang2": 21.02, "on_the_coarser_mesh_mJ_per_m2": 590, "expansion_along_the_normal_ang": 0.018, "nearest_inequivalent_atoms": [{"element": "Ga", "height_ang": -4.71, "neighbours_ang": "1 P at 2.315, 1 P at 2.322, 2 P at 2.347", "bader_charge_e": 0.92}, {"element": "P", "height_ang": -4.66, "neighbours_ang": "2 Ga at 2.337, 2 Ga at 2.347", "bader_charge_e": -0.92}, {"element": "P", "height_ang": -2.85, "neighbours_ang": "1 Ga at 2.315, 1 Ga at 2.324, 2 Ga at 2.344", "bader_charge_e": -0.92}, {"element": "Ga", "height_ang": -2.79, "neighbours_ang": "1 P at 2.339, 2 P at 2.344, 1 P at 2.356", "bader_charge_e": 0.92}, {"element": "P", "height_ang": -0.94, "neighbours_ang": "1 P at 2.193, 1 Ga at 2.356, 2 Ga at 2.375", "bader_charge_e": -0.63}, {"element": "Ga", "height_ang": -0.9, "neighbours_ang": "1 P at 2.324, 2 P at 2.375, 1 Ga at 2.383", "bader_charge_e": 0.63}]}, "perfect_crystal_r2SCAN": {"space_group": "F-43m (216)", "unstrained_cell_to_which_the_indices_refer": {"a_ang": 5.452, "b_ang": 5.452, "c_ang": 5.452, "alpha": 90.0, "beta": 90.0, "gamma": 90.0}, "bulk_modulus_at_fixed_shape_and_sites_GPa": 88, "unstrained_gap_eV": 1.85, "stress_xx_yy_zz_GPa_tension_positive": [-1.0, -2.0, -5.6], "atoms": [{"element": "Ga", "neighbours_ang": "2 P at 2.328, 2 P at 2.347", "bader_charge_e": 0.92}, {"element": "P", "neighbours_ang": "2 Ga at 2.328, 2 Ga at 2.347", "bader_charge_e": -0.92}]}, "structure_r2SCAN": {"space_group": "Pmma (51)", "cell_ang": [[3.855, 0.0, 0.0], [0.0, 5.452, 0.0], [0.0, 0.0, 56.127]], "atoms_ang": ["Ga 1.927 2.939 0.919", "P 0.000 4.278 0.924", "Ga 0.000 0.212 2.797", "P 1.927 1.551 2.787", "Ga 1.927 2.939 4.652", "P 0.000 4.278 4.671", "Ga 0.000 0.213 6.546", "P 1.927 1.551 6.517", "Ga 1.927 2.942 8.377", "P 0.000 4.279 8.426", "Ga 0.000 0.233 10.296", "P 1.927 1.565 10.237", "Ga 1.927 2.832 12.185", "P 0.000 4.218 12.139", "P 0.000 -0.120 14.029", "Ga 1.927 1.266 13.983", "P 1.927 2.533 15.930", "Ga 0.000 3.865 15.872", "P 0.000 -0.181 17.742", "Ga 1.927 1.156 17.791", "P 1.927 2.546 19.651", "Ga 0.000 3.884 19.622", "P 0.000 -0.180 21.497", "Ga 1.927 1.159 21.516", "P 1.927 2.547 23.381", "Ga 0.000 3.886 23.371", "P 0.000 -0.180 25.244", "Ga 1.927 1.159 25.248", "P 1.927 2.547 27.116", "Ga 0.000 3.885 27.116", "P 0.000 -0.180 28.988", "Ga 1.927 1.159 28.983", "P 1.927 2.547 30.850", "Ga 0.000 3.886 30.861", "P 0.000 -0.180 32.734", "Ga 1.927 1.159 32.716", "P 1.927 2.546 34.581", "Ga 0.000 3.884 34.610", "P 0.000 -0.181 36.490", "Ga 1.927 1.156 36.441", "P 1.927 2.533 38.301", "Ga 0.000 3.865 38.359", "P 0.000 -0.120 40.203", "Ga 1.927 1.266 40.249", "Ga 1.927 2.832 42.046", "P 0.000 4.218 42.092", "Ga 0.000 0.233 43.936", "P 1.927 1.565 43.994", "Ga 1.927 2.942 45.854", "P 0.000 4.279 45.805", "Ga 0.000 0.213 47.685", "P 1.927 1.551 47.714", "Ga 1.927 2.939 49.579", "P 0.000 4.278 49.561", "Ga 0.000 0.212 51.434", "P 1.927 1.551 51.445", "Ga 1.927 2.939 53.312", "P 0.000 4.278 53.307", "Ga 0.000 0.212 55.179", "P 1.927 1.551 55.179"]}, "run_times": ["r²SCAN relaxation of the perfect crystal, in the DFT code (2 atoms): 7 s on 8 vCPUs (AMD EPYC).", "a search of a boundary's structures on the learned potential PET-MAD (60 atoms): 73 s on 16 vCPUs (AMD EPYC).", "r²SCAN relaxation of a fault, with single points of it and of the perfect crystal, in the DFT code (60 atoms): 436 s on 16 vCPUs (AMD EPYC).", "r²SCAN relaxation of a fault under its strain or carriers, with single points of it and of the perfect crystal, in the DFT code (60 atoms): 748 s on 16 vCPUs (Intel Xeon).", "HSE06 single points on r²SCAN's structures, in the DFT code (60 atoms): 656 s on 16 vCPUs (Intel Xeon).", "PBEsol search for the perfect crystal's volume, in the DFT code (2 atoms): 5 s on 8 vCPUs (AMD EPYC).", "PBEsol single points on r²SCAN's structures, in the DFT code (60 atoms): 145 s on 16 vCPUs (AMD EPYC).", "LDA search for the perfect crystal's volume, in the DFT code (2 atoms): 5 s on 8 vCPUs (AMD EPYC).", "LDA single points on r²SCAN's structures, in the DFT code (60 atoms): 139 s on 16 vCPUs (AMD EPYC).", "TASK single points on r²SCAN's structures, in the DFT code (60 atoms): 295 s on 16 vCPUs (AMD EPYC)."]}